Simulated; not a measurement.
{"formula": "CaHgO2", "space_group": "R-3m", "property": "spin–orbit splittings at the band edges", "method": {"name": "r²SCAN with spin–orbit coupling", "program": "dft", "known_error": "In our tests on 11 semiconductors with no atom heavier than tellurium, r²SCAN's split-off energies were typically 5% under the measured ones (in Carrier and Wei, arXiv:cond-mat/0403409), while its gaps are usually too narrow, and its spin splittings have had only one test against measurement (Sakano et al., arXiv:1205.3005)."}, "notes": ["The bands, and so the gap, were made self-consistent with spin–orbit coupling, with no atom moved.", "The crystal has an inversion, which with time reversal keeps every level twofold, so no band's spins are split.", "Coordinates of k are in the reciprocal axes of the conventional cell.", "The remaining notes are on the crystal's structure and ground state.", "The gap in r²SCAN is typically 20 to 30% too narrow, by our tests."], "values": {"r²SCAN_gap_without_the_coupling_eV": 2.82, "r²SCAN_gap_with_the_coupling_eV": 2.8, "valence_top_at": "zone-boundary point k = (0, 0, 1.5)", "conduction_bottom_at": "Γ", "valence_spin_splitting_meV": 0, "valence_spin_splitting_coefficient_α_eV_Å": 0, "conduction_spin_splitting_meV": 0, "conduction_spin_splitting_coefficient_α_eV_Å": 0}, "structure": {"cell": {"a": 3.575, "c": 18.699}, "sites": [["Ca", "3a", 0, 0, 0], ["Hg", "3b", 0, 0, 0.5], ["O", "6c", 0, 0, 0.3949]], "relaxed_in": "r²SCAN", "starting_structure": "a calculated one from the Materials Project"}, "ground_state": {"method": "r²SCAN", "program": "dft", "energy_above_hull_meV_per_atom": 0, "magnetic_order": "none"}, "notes_on_the_results": {"notes": ["Without the coupling, neither edge is a threefold level that lies clear of the other bands, so no split-off energy is given."]}, "run_times": {"this_property": ["r²SCAN+SOC single point with band energies (4 atoms, 196 k-points, with a search for the band edges over many further k-points): 13 s on 4 vCPUs (AMD EPYC)."]}}